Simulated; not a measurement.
{"formula": "C28H26N2O4Ti", "space_group": "C2", "property": "effective masses", "method": {"name": "r²SCAN+rVV10 without spin–orbit coupling or phonons, as the bare bands' conductivity masses, averaged over each edge's carriers at 300 K", "program": "The DFT code and BoltzTraP2 26.3.1"}, "notes": ["A carrier's mass is the harmonic mean over directions.", "The distance to the next band is the least at one k-point, among the states within 0.1 eV of the edge.", "A density-of-states mass gives the effective density of states at 300 K, and can lie under the conductivity mass where a band isn't parabolic.", "Values are capped at 50 mₑ. A heavier mass is only rough, and the interpolation's noise can make it far too light.", "Coordinates of k are in the reciprocal axes of the conventional cell."], "caution": "The crystal's structure or ground state is in some doubt; see the notes after the results.", "values": {"electron_mass_mₑ": "over 50", "electron_masses_by_direction_mₑ": {"along c": "over 50", "along b": "over 50", "normal to the bc plane": "over 50"}, "electron_density_of_states_mass_mₑ": 16, "effective_density_of_conduction_states_at_300_K_per_cm3": 1.6e+21, "conduction_bottom_at": "zone-boundary point k = (1, 0, 0)", "distance_to_the_next_conduction_band_eV": 1.25, "hole_mass_mₑ": 6.3, "hole_masses_by_direction_mₑ": {"at 15° from a": 3.0, "along b": 9.8, "at 15° from the normal to the ab plane": 27}, "hole_density_of_states_mass_mₑ": 5.7, "effective_density_of_valence_states_at_300_K_per_cm3": 3.4e+20, "valence_top_at": "zone-boundary point k = (0, 0, 0.5)", "distance_to_the_next_valence_band_eV": 0.04}, "structure": {"cell": {"a": 24.981, "b": 7.294, "c": 6.299, "beta": 99.2}, "sites": [["N", "4c", 0.0262, 0.0042, 0.2229], ["H", "4c", 0.015, 0.5011, 0.6941], ["H", "4c", 0.0474, 0.832, 0.5777], ["H", "4c", 0.0578, 0.4499, 0.1121], ["H", "4c", 0.0929, 0.132, 0.8184], ["H", "4c", 0.1137, 0.7505, 0.2488], ["H", "4c", 0.1256, 0.0856, 0.0828], ["H", "4c", 0.1281, 0.5139, 0.5815], ["H", "4c", 0.1462, 0.1607, 0.5428], ["H", "4c", 0.1755, 0.6946, 0.5604], ["H", "4c", 0.1974, 0.4897, 0.7011], ["H", "4c", 0.211, 0.8593, 0.1102], ["H", "4c", 0.2014, 0.3343, 0.0214], ["H", "4c", 0.2327, 0.1327, 0.4098], ["Ti", "2a", 0, 0.8146, 0], ["C", "4c", 0.0407, 0.1373, 0.3251], ["C", "4c", 0.04, 0.597, 0.7963], ["C", "4c", 0.0579, 0.7698, 0.7345], ["C", "4c", 0.0627, 0.5691, 0.0157], ["C", "4c", 0.0901, 0.8521, 0.9142], ["C", "4c", 0.0929, 0.7261, 0.0874], ["C", "4c", 0.1185, 0.0327, 0.9179], ["C", "4c", 0.172, 0.0133, 0.8359], ["C", "4c", 0.1698, 0.5459, 0.5646], ["C", "4c", 0.1792, 0.0869, 0.6389], ["C", "4c", 0.2155, 0.9202, 0.9567], ["C", "4c", 0.2285, 0.0725, 0.5631], ["C", "4c", 0.2282, 0.483, 0.3121], ["C", "4c", 0.2352, 0.4055, 0.1153], ["O", "4c", 0.0555, 0.2704, 0.4279], ["O", "4c", 0.1783, 0.4628, 0.3681]], "relaxed_in": "r²SCAN+rVV10", "starting_structure": "a measured one from the Crystallography Open Database"}, "ground_state": {"method": "r²SCAN+rVV10", "program": "dft", "energy_above_hull_meV_per_atom": 226, "magnetic_order": "none"}, "notes_on_the_results": {"notes": ["Electrons, whose edge lies at the zone-boundary point k = (1, 0, 0): 54 mₑ along c, 330 along b and 1100 normal to the bc plane, with a harmonic mean of 130. Their density-of-states mass, with all bands and valleys, is 15.9 mₑ. At the edge's own wavevector, the next band lies 1.37 eV higher. Among the states within 0.1 eV of the edge, that vertical distance falls to about 1.25 eV.", "The remaining notes are on the crystal's structure and ground state.", "In our tests on crystals of molecules, so narrow a gap in r²SCAN+rVV10 was typically 25 to 40% narrower than HSE06's."], "on_the_method": {"known_error": "We have no test on crystals of molecules or on bands as narrow as its electrons' and holes', whose masses depend strongly on the functional, and whose real carriers often hop as small polarons."}}, "run_times": {"this_property": ["r²SCAN+rVV10 single point with band energies, 5 runs (61 atoms, 20 k-points): from 24 s (bands at 32 k-points) to 2.1 min (bands at 320 k-points) on 16 vCPUs, summing to 5.7 min.", "BoltzTraP2, band interpolation and Boltzmann transport (61 atoms, 3 bands, 212 irreducible k-points): 3 s on 4 vCPUs (AMD EPYC).", "Together these used 92 vCPU-minutes."]}}